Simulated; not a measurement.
{"formula": "TiTaN", "space_group": "P3m1", "property": "Bader charges", "method": {"name": "r²SCAN, with Bader's analysis of the density", "program": "our DFT code", "known_error": "In our tests on over 100 crystals, our DFT code's and VASP's mean charges of an element differed by 0.01 e in the median, and by about 0.3 e at most, in perchlorates, where our DFT code's match a calculation with all the electrons."}, "notes": ["A Bader charge is not an oxidation state: in a salt it's usually smaller, and in an alloy it also counts how the atoms share the space.", "Our own script averages the atoms' charges, and gives any maximum of the density on a bond between two like atoms of a non-metal or metalloid to those atoms.", "Electrons between the atoms, as in an electride, count as an atom's unless the density has a maximum there.", "The values leave out spin–orbit coupling."], "structure": {"cell": {"a": 3.026, "c": 4.837}, "sites": [["Ti", "1a", 0, 0, 0], ["Ta", "1b", "1/3", "2/3", 0.4926], ["N", "1c", "2/3", "1/3", 0.7601]], "relaxed_in": "r²SCAN", "starting_structure": "a calculated one from the Alexandria database"}, "values": {"mean_charges_e": {"Ti": 1.41, "Ta": 0.43, "N": -1.84}, "mean_basin_volumes_Å3": {"Ti": 9.9, "Ta": 17.9, "N": 10.6}}, "ground_state": {"method": "r²SCAN", "program": "our DFT code", "energy_above_hull_meV_per_atom": 42, "magnetic_order": "none"}, "run_times": {"this_property": ["Our DFT code, r²SCAN single point with Bader charges (3 atoms, 6,776 k-points): 16 s on 4 vCPUs (AMD EPYC)."]}}